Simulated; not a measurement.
{"material": "amorphous Si₅₀Na₃₅Li₁₅ oxide", "nominal_atomic_percent": {"Li": 6.67, "Na": 15.56, "O": 55.56, "Si": 22.22}, "how_its_cells_were_made": "The learned potential PET-MAD-S 1.6 cooled 6 melts of about 99 atoms (starting temperature 3500 to 4200 K) at 97 to 110 K/ps, with its pressure corrected to DFT's, to 45% of their starting temperature, and then to 300 K in a few ps. VASP, in r²SCAN+rVV10 without spin, then relaxed each glass's atoms and volume at 0 K. Springs kept the hot anions from pairing. So fast a quench leaves more disorder than a real glass has, and the composition may really crystallise or unmix.", "cell": "Number 1 of 6. One cell's values scatter about the glass's.", "atoms_in_the_cell": {"Li": 7, "Na": 15, "O": 55, "Si": 22}, "structure": {"method": "A learned potential's quench, last relaxed in r²SCAN+rVV10 by our DFT code.", "cubic_cell_side_angstrom": 11.028, "positions_angstrom": {"Li": [[2.39, 2.41, 3.38], [6.43, 3.72, 9.08], [3.25, 4.94, 8.85], [0.12, 5.27, 8.38], [9.76, 1.34, 4.36], [3.47, 0.41, 2.6], [6.88, 3.8, 1.25]], "Na": [[4.77, 9.08, 2.24], [1.99, 0.6, 10.98], [9.42, 9.4, 0.91], [7.77, 1.07, 9.12], [8.25, 5.56, 7.27], [1.77, 9.02, 4.5], [7.4, 6.34, 1.68], [6.31, 6.42, 10.04], [10.95, 3.95, 2.08], [9.03, 1.69, 1.33], [2.48, 5.8, 3.45], [5.77, 2.44, 3.5], [10.33, 6.85, 2.06], [9.8, 7.41, 9.85], [4.44, 7.71, 6.69]], "O": [[0.15, 3.38, 8.15], [5.97, 0.15, 4.68], [5.08, 6.22, 1.12], [7.18, 9.66, 8.91], [4.09, 0.06, 6.51], [7.27, 10.75, 0.25], [4.55, 3.53, 8.92], [9.42, 2.8, 3.3], [2.38, 7.22, 5.7], [3.83, 1.57, 4.24], [3.73, 9.94, 4.09], [0.28, 1.1, 9.28], [10.98, 6.04, 6.3], [4.1, 9.4, 8.5], [5.76, 1.51, 10.23], [0.56, 8.06, 7.59], [1.74, 1.03, 2.35], [10.32, 10.37, 7.61], [2.66, 9.34, 10.79], [3.55, 0.98, 8.99], [6.83, 1.98, 1.56], [3.47, 2.44, 0.08], [2.25, 3.84, 2.09], [3.85, 7.15, 9.96], [9.52, 5.15, 0.82], [10.34, 8.88, 5.41], [2.94, 5.02, 10.87], [6.92, 9.34, 6.33], [7.4, 0.88, 6.77], [8.93, 8.17, 7.6], [2.64, 7.26, 1.32], [1.06, 3.21, 10.71], [10.66, 0.15, 1.04], [0.25, 8.04, 0.26], [7.58, 3.32, 7.74], [9.55, 2.21, 6.33], [9.5, 5.37, 9.17], [1.88, 10.42, 7.92], [0.5, 3.7, 5.46], [9.53, 2.92, 10.25], [7.41, 2.89, 5.04], [7.81, 8.1, 10.97], [1.91, 5.83, 8.01], [7.33, 4.47, 10.53], [0.86, 1.36, 6.69], [9.12, 4.85, 4.98], [6.47, 7.23, 7.88], [8.54, 10.7, 4.72], [10.83, 10.74, 3.71], [4.84, 0.15, 1.4], [0.3, 5.64, 3.63], [9.2, 8.65, 3.0], [5.34, 9.05, 10.76], [1.45, 9.47, 2.12], [7.27, 4.5, 2.98]], "Si": [[6.94, 9.33, 10.51], [0.02, 2.74, 6.64], [0.56, 0.29, 7.88], [3.96, 8.77, 9.99], [3.69, 6.35, 0.41], [6.08, 0.85, 0.74], [10.74, 5.12, 4.98], [7.91, 2.43, 6.51], [3.45, 10.8, 7.93], [1.37, 6.78, 6.85], [7.32, 8.54, 7.7], [2.44, 3.63, 0.54], [8.32, 3.79, 3.93], [4.36, 2.2, 9.75], [4.31, 0.18, 4.86], [1.64, 8.5, 0.82], [9.66, 9.63, 4.12], [8.94, 4.59, 10.46], [7.18, 10.77, 5.62], [10.3, 8.83, 7.02], [11.01, 2.68, 9.64], [0.62, 10.94, 2.26]]}}, "density": {"method": "The volume that VASP's r²SCAN+rVV10 gave after the learned potential's quench.", "known_error": "It was 4% from the measured density (root mean square) in 45 oxide glasses and dense films.", "g_per_cm3": 2.34}, "thermal_conductivity": {"method": "Calculated by the harmonic theory of Allen and Feldman, in r²SCAN+rVV10 without spin, by our plane-wave PAW DFT code. That relaxed the cell's atoms again at its volume, to 0.003 eV/Å, and found its force constants by perturbation theory, at 500 eV and Γ. They were interpolated to 4×4×4 wavevectors, with the long-ranged forces of the Born charges. A mode's diffusivity sums its couplings to the others by the heat flux, and we gave that sum's delta function a Gaussian's standard deviation of 1.3 meV, which is four spacings of the lower half of the modes. The modes have Bose–Einstein statistics, and the structure is frozen at every temperature. Anharmonicity, the long free paths of sound waves, any electrons' heat and a film's interfaces are left out.", "known_error": "It usually reads low, and it failed its check on films. For about 55 bulk oxide glasses at room temperature, it gave a median 0.8 of the measured value, and 0.65 to 1.1 for eight in ten. About a quarter of those were measured as diffusivities, which we multiplied by our own heat capacities. For 19 oxide and nitride films the median was 0.8 too, but that range was 0.5 to 1.6, and it predicted the changes between one laboratory's films no better than assuming none. In–Zn and In–Ga–Zn oxides read 0.45 to 0.75, and no oxide of Hf or Zr could be checked. Other temperatures are nearly unchecked, and the cold values can be much lower still, as Si₃N₄'s was at 100 K.", "at_300_k_w_per_m_k": 0.801, "along_x_y_and_z_at_300_k_w_per_m_k": [0.82, 0.802, 0.782], "by_temperature_w_per_m_k": {"100 K": 0.433, "150 K": 0.583, "200 K": 0.682, "250 K": 0.751, "300 K": 0.801, "400 K": 0.87, "500 K": 0.912, "600 K": 0.94}}, "dielectric_response": {"method": "Perturbation theory in r²SCAN+rVV10 by our DFT code, on a shifted 2×2×2 mesh, with the ions' part from the harmonic modes at Γ. One soft mode can dominate that part in a cell.", "known_error": "These weren't themselves checked against measurements. In 356 oxide cells both constants were a median 2% above those of a method in VASP, whose static constant erred by about 25% against measured oxides. That one was 1.6 to 1.8 times too high for five of nine films with much La or Zr, and only 0.4 to 0.6 of the four highest measured constants, those of Nb₂O₅, SrTa₂O₆, LaLuO₃ and a bismuth borate.", "electronic_dielectric_constant": 2.25, "static_dielectric_constant": 6.85, "mean_born_charges_e": {"Li": 1.0, "Na": 1.06, "O": -1.6, "Si": 2.96}}, "run_times": ["r²SCAN+rVV10 relaxation, perturbation theory with a field and Allen–Feldman sums in our DFT code (99 atoms): 436 s on 16 vCPUs (AMD EPYC)."]}